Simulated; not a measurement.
{"formula": "Zr2TiPd4Sb4", "space_group": "I-42m", "property": "dielectric response", "method": {"name": "r²SCAN perturbation theory, at 0 K", "program": "dft"}, "notes": ["In our tests on crystals that have gaps under 1.5 eV and no Pb or Bi, the electronic permittivity was up to 40% off.", "The indices and the reflectance, at normal incidence, hold well below the gap and above the vibrations, and the polarisability is by Clausius and Mossotti's relation. A single permittivity is a mean over directions, and the single index and the reflectance follow from the mean electronic permittivity. The principal indices are listed lowest first, and the birefringence is their spread.", "Tensors have x along a and y in the plane of a and b, and a Born tensor is that of the atom at its site's listed position, with a row for each direction of the field. An element's sites are numbered in the structure's order.", "The listed frequencies are harmonic, at Γ and transverse, with each degenerate set given once. Stability away from Γ wasn't calculated.", "The static permittivity is for a cell that keeps its shape, so it leaves out any part from a piezoelectric strain.", "The values leave out spin–orbit coupling."], "caution": "Some of these results are doubtful; see the notes after them.", "structure": {"cell": {"a": 6.287, "c": 12.426}, "sites": [["Zr", "4d", 0, 0.5, 0.25], ["Ti", "2a", 0, 0, 0], ["Pd", "8i", 0.2336, 0.2336, 0.1255], ["Sb", "4c", 0, 0.5, 0], ["Sb", "4e", 0, 0, 0.2634]], "relaxed_in": "r²SCAN", "starting_structure": "a calculated one from the Open Quantum Materials Database"}, "values": {"static_permittivity": 21.5, "electronic_permittivity": 18.4, "ionic_permittivity": 3.17, "refractive_index": 4.29, "principal_refractive_indices": [4.239, 4.309, 4.309], "birefringence": 0.07, "reflectance_below_the_gap": 0.386, "electronic_polarisability_Å3_per_formula_unit": 50.0, "static_permittivity_tensor": [[21.8, 0, 0], [0, 21.8, 0], [0, 0, 21.1]], "electronic_permittivity_tensor": [[18.6, 0, 0], [0, 18.6, 0], [0, 0, 18.0]], "born_charges_e": [{"site": "Zr", "mean": 2.67, "tensor": [[2.55, 0.53, 0], [-0.53, 2.55, 0], [0, 0, 2.89]]}, {"site": "Ti", "mean": 2.74, "tensor": [[3.06, 0, 0], [0, 3.06, 0], [0, 0, 2.08]]}, {"site": "Pd", "mean": -2.87, "tensor": [[-2.88, 0.21, 0.07], [0.21, -2.88, 0.07], [-0.42, -0.42, -2.83]]}, {"site": "Sb1", "mean": 0.74, "tensor": [[1.19, 0, 0], [0, 0.57, 0], [0, 0, 0.46]]}, {"site": "Sb2", "mean": 0.96, "tensor": [[0.8, 0.1, 0], [0.1, 0.8, 0], [0, 0, 1.27]]}], "infrared_active_frequencies_cm-1": [95, 103, 116, 122, 146, 147, 149, 181, 181, 208, 212, 222, 230, 231], "permittivity_that_each_adds": [0.02, 0.01, 0.01, 0.01, 0.01, 0.13, 0.07, 0.41, 0.18, 0.56, 1.11, 0.03, 0.15, 0.47], "other_optical_frequencies_cm-1": [95, 118, 141, 158, 175, 198, 199], "highest_polar_longitudinal_frequency_cm-1": 238}, "ground_state": {"method": "r²SCAN", "program": "dft", "energy_above_hull_meV_per_atom": 6, "magnetic_order": "none"}, "notes_on_the_results": {"notes": ["The k-mesh may be coarse for the vibrations. It wasn't refined further, since a small error in their forces would change the static permittivity by under 4%.", "The least direct gap is only 0.94 eV in r²SCAN, whose gaps are usually too narrow, so the electronic permittivity and the figures that grow with it may be too large. In our tests r²SCAN's ε∞ was 7% above measurement in GaAs, but 29% in Cu₂O, whose band edge has d states.", "Of the 3.17 that the ions add to the mean permittivity, 1.11 comes from the vibration at 212 cm⁻¹ (kinetic energy 47% Zr, 35% Pd and 13% Sb), 0.56 from that at 208 cm⁻¹ (58% Zr, 21% Sb and 17% Pd) and 0.47 from that at 231 cm⁻¹ (72% Ti, 11% Sb and 10% Pd). The lowest vibration that adds 0.1 or more is at 147 cm⁻¹ (76% Pd and 11% Sb), and adds 0.13. The polar vibrations' mean frequency, weighted by what each adds and taken over inverse squares, is 201 cm⁻¹. That leaves out those under 147 cm⁻¹, which together add only 0.06.", "The lowest optical vibration's kinetic energy is 59% Sb and 35% Pd, and the highest one's 72% Ti, 11% Sb and 10% Pd.", "The remaining notes are on the crystal's structure and ground state.", "Without spin–orbit coupling, a narrow gap in r²SCAN of a compound of Sb, Te, Hg or Tl can be too wide as well as too narrow."], "on_the_method": {"known_error": "In our tests against measurements, in r²SCAN, electronic permittivities over 5, in transition metals' compounds, were typically 16% too high (12 crystals), and static ones from 20 to 40 were 16% off (20, mostly measured at room temperature)."}}, "run_times": {"this_property": ["r²SCAN DFPT Γ-point phonons, permittivity and Born charges with their ground state (11 atoms, 5×5×5 k-mesh, further k-points of its own for the field's response): 79 s on 16 vCPUs (AMD EPYC)."]}}